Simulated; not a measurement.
{"formula": "Sb8S3", "space_group": "R-3m", "property": "relaxed structure and formation energy", "method": {"name": "r²SCAN+rVV10", "program": "dft", "known_error": "On layered crystals in our tests, it missed measured formation enthalpies by 0.08 eV per atom and volumes by 1.9% on average. Its competing phases and elements may have used one too. Put on one zero, their energies agreed within 0.13 meV per atom in nine of ten, but about one magnetic run in fifty ended in another state."}, "notes": ["The values with spin–orbit coupling rest on a further run, with no atom moved. All the others leave it out.", "The hull is built from a list of measured and predicted phases of these elements, in the same method. Most of those were relaxed by a learned potential and then loosely by DFT, which in a few left the potential's cell as it was.", "A label such as Sb1 counts that element's sites, in the structure's order.", "The formation energy is relative to rhombohedral Sb and orthorhombic S₈.", "Our list of phases has no other structure of this formula, so none was compared."], "caution": "Some of these results are doubtful; see the notes after them.", "structure": {"cell": {"a": 4.148, "c": 61.63}, "sites": [["Sb", "6c", 0, 0, 0.0873], ["Sb", "6c", 0, 0, 0.1795], ["Sb", "6c", 0, 0, 0.36], ["Sb", "6c", 0, 0, 0.4463], ["S", "3a", 0, 0, 0], ["S", "6c", 0, 0, 0.2854]], "relaxed_in": "r²SCAN+rVV10", "before_relaxation": {"source": "a calculated one from the Alexandria database", "space_group": "R-3m", "cell": {"a": 4.186, "c": 62.445}, "sites": [["Sb", "6c", 0, 0, 0.0872], ["Sb", "6c", 0, 0, 0.1795], ["Sb", "6c", 0, 0, 0.3599], ["Sb", "6c", 0, 0, 0.4463], ["S", "3a", 0, 0, 0], ["S", "6c", 0, 0, 0.2855]]}}, "values": {"formation_energy_eV_per_atom": -0.086, "energy_above_hull_meV_per_atom": 59, "cohesive_energy_eV_per_atom": 2.96, "band_gap_eV": 0.0, "states_at_fermi_level_per_eV_per_atom": 0.05, "unenhanced_sommerfeld_coefficient_mJ_per_K2_per_mol_of_atoms": 0.13, "density_g_per_cm3": 5.8, "volume_Å3_per_atom": 27.83, "magnetic_order": "none", "formation_energy_with_spin_orbit_eV_per_atom": -0.082, "band_gap_with_spin_orbit_eV": 0.0, "states_at_fermi_level_with_spin_orbit_per_eV_per_atom": 0.06, "dimensions_of_bonding": 2, "is_polar": false, "nearest_neighbours_Å": {"Sb–S": 2.73, "Sb–Sb": 2.87}, "neighbours": {"Sb1": "3 Sb at 2.87 Å [trigonal pyramid]", "Sb2": "3 Sb at 2.87 Å [trigonal pyramid]", "Sb3": "6 S (3 at 2.73 and 3 at 2.90 Å) [SbS₆ octahedron, angles 85 to 99°]", "Sb4": "3 Sb at 2.87 Å [trigonal pyramid]", "S1": "6 Sb at 2.90 Å [SSb₆ octahedron]", "S2": "3 Sb at 2.73 Å"}, "lowest_mixture_of_other_formulas": [{"formula": "Sb", "share_of_atoms": 0.545}, {"formula": "Sb2S3", "space_group": "Pnma", "share_of_atoms": 0.455, "formation_energy_eV_per_atom": -0.319, "structure_is_from": "the Materials Project"}], "energy_above_that_mixture_meV_per_atom": 59}, "notes_on_the_results": {"notes": ["DFT reaches this structure both by itself and after a learned potential has taken the relaxation's first steps. No distortion of lower symmetry was looked for, except any that an order of spins or orbitals brings, so the crystal may be unstable against one.", "The states at the Fermi level are averaged over about 0.1 eV. Its bands overlap so little that this average may be what gives it most of them, so they and the Sommerfeld coefficient are only rough.", "The strongest bonds, judged by their lengths, form layers, and the shortest contact between those is Sb–S at 3.41 Å.", "No moments survive from a start with parallel spins.", "It has no gap, as the valence and conduction bands overlap, by at least 0.07 eV.", "With spin–orbit coupling it has no gap, as the valence and conduction bands overlap by at least 0.02 eV. Without it there is none, as they overlap by at least 0.07 eV. The two overlaps come from different k-points, so a change in them needn't all be the coupling's.", "Its bands, in r²SCAN+rVV10, touch or overlap only slightly, and that functional can close a real gap."]}, "run_times": {"relaxation_and_ground_state": ["The learned potential PET-MAD, first guess at the structure, which DFT may not use (11 atoms): 10 s on 4 vCPUs (Intel Xeon).", "r²SCAN+rVV10 single point, 4 runs (11 atoms, 49 k-points): from 6 s (light settings) to 11 s (spin-polarised) on 4 vCPUs (AMD EPYC), summing to 35 s.", "r²SCAN+rVV10 relaxation, 3 runs (11 atoms): from 10 s (169 k-points, 4 steps) to 12 s (100 k-points, 9 steps) on 16 vCPUs (AMD EPYC), summing to 34 s.", "r²SCAN+rVV10 relaxation, 2 runs (11 atoms, 49 k-points): 12 s (5 steps) and 13 s (6 steps) on 4 vCPUs (AMD EPYC).", "r²SCAN+rVV10 single point with band energies, 4 runs (11 atoms, 100 k-points): from 8 s (bands at 57 k-points) to 22 s (bands at 269 k-points) on 16 vCPUs (AMD EPYC), summing to 46 s.", "r²SCAN+rVV10 single point with density of states (11 atoms, 64 k-points, 512-point k-mesh for the density of states): 10 s on 16 vCPUs (AMD EPYC).", "r²SCAN+rVV10+SOC single point with density of states (11 atoms, 64 k-points, 512-point k-mesh for the density of states): 73 s on 16 vCPUs (AMD EPYC).", "r²SCAN+rVV10+SOC single point with band energies, 2 runs (11 atoms, 64 k-points): 12 s (bands at 11 k-points) and 22 min (with a search for the band edges over many further k-points) on 16 vCPUs (AMD EPYC).", "Together these used 6.7 vCPU-hours."]}}